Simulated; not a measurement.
{"step": "Ir(MeCp)(cod)* + O* → Ir(cod)* + cyclo[C(CH3)(O)CHCHCHCH]*", "covered_by": "O*, 12 in the cell, or 7.4 a nm²", "abbreviations": {"MeCp": "methylcyclopentadienyl, C6H7", "cod": "1,5-cyclooctadiene, C8H12"}, "face": "Ir(111)", "about": "Part of a network of reactions for the thermal atomic layer deposition of Ir on itself. The slab was cut from the crystal at rev-vdW-DF2's lattice (a = 3.859 Å), and is 11.1 Å thick, with its lowest 67% of atoms held. In rev-vdW-DF2's tests of this slab with Cl, CO and an adatom, a finer k-mesh than the energies' moved an energy of adsorption by up to 0.02 eV (1.0%), a wider cell (where the site was the same) by 0.05 eV (2.3%), and more held layers by 0.06 eV (2.9%), where the percentages are of those energies' mean size.", "method": "Plane-wave PAW DFT in our DFT code. rev-vdW-DF2 made the structures and vibrations, from starts that learned potentials proposed, and r²SCAN+rVV10, optB88-vdW and RPBE are single points on those structures. optB88-vdW is close kin to rev-vdW-DF2, so their agreement shows little. RPBE has no dispersion, so it binds large fragments too weakly, to the slab and to each other. A star marks what is adsorbed. Energies are electronic, with no zero-point energy unless they say so. PET-MAD ran with D3 dispersion. The slab is Ir150, with its lowest 100 atoms held, in a cell of 1.61 nm² by 32.5 Å, with a dipole correction. Its k-mesh is 2×2 shifted for structures and 3×3 shifted for energies, which are extrapolated from a Gaussian smearing of 0.2 eV. Each energy had a search for lower electronic states. rev-vdW-DF2's also tested for a magnet, and the other methods have spin only where it found one. In a bond or a structure the slab's atoms are marked (s) and the layer's (l), and z is from the slab's highest atom under the layer alone. Atoms count as bonded within 1.22 times the sum of their covalent radii plus 0.1 Å, and hollows of different stacking aren't told apart. Wavenumbers are with the slab held still, so by the reduced mass the stretch of a bond to one of its atoms is too low, by up to about half where that atom is much the lighter. The layer is held still too, so the stretch of a heavy atom's bond to one of its light atoms can be several times too low. The layer's copies are spectators, and whatever the equation names is added to them. Every structure has that same count, which stay whole on the slab but are arranged anew, and its energy is taken against the layer alone, as its own search arranged it, which needn't be the lowest way. What is added can squeeze the spectators into the rest of a small cell, which can cost more than on a wide face at this coverage. Only a metal atom that is added, bare or in a complex, may bond to spectators, and not if one of its ligands is their like. Any other bond to one counts as another species, and so as another step. Whether such a layer would form, or last at a process's temperature, isn't tested here. Each reactant and product is at its lowest found, in a cell of its own with the whole layer. But Ir(MeCp)(cod)* was sought by landing the free molecule, so a lower form may lie behind a barrier. A path may pass through such a form, and the values still count from the given one.", "the_layer_alone_in_rev-vdW-DF2": {"copies_by_their_bonds": {"O to 3 Ir": 12}}, "search": "The learned potential PET-MAD began 64 scans, and refined the lowest. DFT tried 4 of its lowest paths, and a lower one may exist. Moves between sites, of the spectators too, are taken to be faster than the step.", "known_errors": ["Against 15 barriers of small molecules on Ru, Rh, Ir and NiAl, derived from measurements (three are those of functionals that match molecular beams, one of them RPBE), the mean absolute error was 0.41 eV (46% of the mean size) in rev-vdW-DF2, 0.50 (55%) in r²SCAN+rVV10, 0.35 (39%) in optB88-vdW and 0.16 (18%) in RPBE. On average rev-vdW-DF2 put the 7 from the gas 0.56 eV (77%) too low, the 5 splittings on the surface 0.29 eV (31%) too low and the 3 recombinations 0.28 eV (22%) too high. In rev-vdW-DF2, 29 differences between them of over 0.2 eV (0.87 on average) were 58% off, and 86% had the right sign. So rev-vdW-DF2 missed our pass mark (0.2 eV and 25%, with differences under 50% off and 85% right in sign). RPBE met it. Trends between faces are barely tested. No measured case had a halogen, a precursor or a large ligand, or was on Mo or a silicide.", "In all 26 whole reactions that were checked against tabulated enthalpies (of metal halides, carbonyls and RuO₄), all four methods put the way from the gaseous precursor to the film too far uphill, by a mean 1.6 to 1.9 eV a molecule (47% to 57% of the mean size). Their spread doesn't show this error, and how it's shared among the steps is unknown.", "That check is of clean faces. Among spectators only two values were checked, water's binding among O on Ru and CO's barrier to burning among O on Rh (with 0.44 of a layer, against the measured 0.5), and the mean absolute error was 0.18 eV (20% of the mean size) in rev-vdW-DF2, 0.33 (37%) in r²SCAN+rVV10, 0.18 (21%) in optB88-vdW and 0.27 (30%) in RPBE. These are too few for a pass.", "A lower arrangement may exist. A fragment that is no step's reactant has seldom had such a start.", "Of 161 random states and tops on covered faces, a search twice as long from another seed found one lower by over 0.1 eV for 29 (18%), by 1.12 eV at most, and only a higher one for 25. It found one for 1 of the 2 that had none.", "In 14 random cases with no spin in the narrower cells, VASP's r²SCAN+rVV10 gave the saddles' heights over their two ends within 0.008 eV of this program's on average (1.0% of their mean size), and 0.04 eV at worst."], "outcome": "On the lowest proposed path DFT couldn't converge this step's saddle, so the barrier is only an estimate, which may be too high or too low. The top is no stationary point: DFT relaxed it with its reacting coordinates held where PET-MAD's path was highest, and with springs on any other bond within the adsorbate that was about to part. Its distances from the slab were held too, as a first relaxation slid away from that point or was otherwise unsound. ", "in_rev-vdW-DF2": {"apart": {"Ir(MeCp)(cod)*": "no bond to the slab", "O*": "O to 3 Ir"}, "at_the_top": {"bonds_to_the_slab_Å": {"C11–Ir(s)": [2.42], "O35–Ir(s)": [2.04, 2.05, 2.08]}, "own_bonds_Å": {"C2–C6": 1.49, "C6–C7": 1.44, "C7–C9": 1.38, "C9–C11": 1.45, "Ir1–C13": 2.15, "C6–C13": 1.41, "C11–C13": 1.5, "Ir1–C15": 2.09, "Ir1–C17": 2.1, "C15–C17": 1.44, "C17–C19": 1.52, "C19–C22": 1.54, "Ir1–C25": 2.08, "C22–C25": 1.52, "Ir1–C27": 2.12, "C25–C27": 1.44, "C27–C29": 1.52, "C15–C32": 1.5, "C29–C32": 1.54}, "bader_charge_e": -0.14, "bader_charges_e": {"Ir1": 0.46, "C2": 0.03, "C6": -0.01, "C7": -0.02, "C9": -0.01, "C11": -0.14, "C13": -0.25, "C15": -0.04, "C17": -0.06, "C19": 0.05, "C22": 0.05, "C25": -0.06, "C27": -0.07, "C29": 0.05, "C32": 0.06, "O35": -0.76}, "work_function_eV": {"the_layer_alone": 6.26, "with_it": 4.43}, "wavenumbers_cm-1": "53i 18 27 31 40 44 56 95 107 115 139 159 159 170 246 250 259 318 323 333 342 354 392 410 487 496 500 538 567 576 603 619 655 671 680 751 774 778 786 810 818 829 868 888 899 914 917 931 945 959 962 984 991 993 1004 1013 1056 1060 1063 1131 1136 1145 1162 1190 1208 1210 1217 1264 1273 1278 1308 1317 1325 1341 1343 1359 1396 1400 1415 1418 1427 1430 1431 1441 1466 1484 2760 2918 2925 2930 2936 2955 2962 2967 2974 2977 2982 2995 2998 3001 3002 3012 3017 3106 3138", "to_the_nearest_spectators_Å": ["H12–O(l) 2.30", "H16–O(l) 2.51", "H16–O(l) 2.65"]}}, "notes": ["Ir(MeCp)(cod)* is bound differently on the clean face (C to 1 Ir), so the two faces' values are of unlike states.", "Some of the clean face's values are from a cell of another width.", "The clean face's top is no saddle.", "The two faces' tops are bound in unlike ways, so their difference includes a change of path."], "doubts": ["Some of these results are doubtful; see the notes after them."], "notes_on_the_results": {"doubts": ["Ir(MeCp)(cod)* has no bond to the surface, but a Bader charge of +0.51 e in rev-vdW-DF2. The energy of such a transfer of charge depends on the cell's area, and these functionals tend to overstate it."]}, "run_times": ["a search for a fragment's layers with the learned potential PET-MAD (179 atoms): 2,130 s on 16 vCPUs (AMD EPYC).", "anneals by molecular dynamics, and relaxations with a learned potential, and not DFT (162 atoms): 146 s on one shared H100.", "relaxations with a learned potential, and not DFT (162 atoms): 1 s on one shared H100.", "rev-vdW-DF2 relaxation of a slab in our DFT code, 4 runs (162 atoms): 179 to 242 s each on 16 vCPUs (AMD EPYC).", "a run of our DFT code that needed more memory, 3 runs (162 to 197 atoms): 199 to 663 s each on 16 vCPUs (AMD EPYC, Intel Xeon).", "rev-vdW-DF2 single point on a slab in our DFT code, with a search for lower electronic states, 2 runs (162 atoms): 723 to 805 s each on 32 vCPUs (AMD EPYC, Intel Xeon).", "a search for a fragment's poses with the learned potential PET-MAD (184 atoms): 1,918 s on 16 vCPUs (AMD EPYC).", "a search for a step's saddles with the learned potential PET-MAD, 2 runs (185 to 197 atoms): 11,469 to 13,708 s each on 16 vCPUs (AMD EPYC, Intel Xeon).", "a search for a fragment's poses among spectators with the learned potential PET-MAD (196 atoms): 1,057 s on 16 vCPUs (AMD EPYC).", "rev-vdW-DF2 search for a saddle and its ends in our DFT code, with the learned potential PET-MAD choosing the steps (197 atoms): 24,900 s on 16 vCPUs (AMD EPYC).", "r²SCAN+rVV10 single point on a slab in our DFT code, with a search for lower electronic states, 2 runs (162 to 197 atoms): 968 to 1,236 s each on 16 vCPUs (AMD EPYC, Intel Xeon).", "optB88-vdW single point on a slab in our DFT code, with a search for lower electronic states, 2 runs (162 to 197 atoms): 267 to 404 s each on 16 vCPUs (AMD EPYC, Intel Xeon).", "RPBE single point on a slab in our DFT code, with a search for lower electronic states, 2 runs (162 to 197 atoms): 201 to 246 s each on 16 vCPUs (AMD EPYC).", "rev-vdW-DF2 single point on a slab in our DFT code, with a search for lower electronic states (162 atoms): 91 s on 16 vCPUs (AMD EPYC).", "rev-vdW-DF2 relaxation of a held top in our DFT code, with the learned potential PET-MAD choosing the steps (197 atoms): 341 s on 16 vCPUs (AMD EPYC).", "a run of our DFT code that needed more memory (197 atoms): 1,006 s on 32 vCPUs (AMD EPYC).", "rev-vdW-DF2 single point on a slab in our DFT code, with a search for lower electronic states (197 atoms): 641 s on 60 vCPUs (AMD EPYC).", "rev-vdW-DF2 force constants of an adsorbate by finite differences in our DFT code, 6 runs (197 atoms): 2,302 to 4,030 s each on 16 vCPUs (AMD EPYC, Intel Xeon)."]}